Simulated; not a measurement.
{"property": "capture of carriers at a defect's level", "host": "diamond", "formula": "C", "space_group": "Fd-3m", "defect": "N on a site of C", "symbol": "N_C", "level": "(0/-1)", "series": ["Capture at the levels of N_C in diamond", "Capture at the (0/-1) level of N_C in diamond, alone and with a neighbouring defect", "Capture at the (0/-1) level of defects on a site of C in diamond", "Capture at the (0/-1) level of N on a group-IV site, in several hosts"], "method": "Every value is calculated by DFT, and not measured, in our plane-wave PAW DFT code. Each is under its method's name: the screened hybrid HSE06; DD-r²SCAN, which is r²SCAN with a share of 1/ε∞ = 0.173 of unscreened exact exchange; the middle-range hybrid HISS; or plain r²SCAN, whose gap is too narrow. The cell has 216 sites, on r²SCAN's lattice, with a shifted 2×2×2 k-mesh and smooth cutoffs centred on 480 eV (HSE06 and HISS) and 510 eV (DD-r²SCAN and r²SCAN). Each charge's start came from a search of many sites, shapes and spins in r²SCAN and HSE06, on an earlier build. HSE06 relaxed those starts. To find two states that a downhill path joins, one charge's structure is then given the other charge and relaxed. Each method relaxed both states at those spins, and followed each along the line through the minima, with closed shells kept unpolarised. Lower electronic states were searched for at both minima's structures, and not at the other points. The points take a looser SCF tolerance than the default, which moved a test's energy by under 0.2 meV. Where the carrier leaves its orbital on the defect, the difference of the two curves is extended as a straight line. Levels have Kumagai and Oba's correction (Phys. Rev. B 89, 195205), and count from that method's own band edges. Cross-sections follow Alkauskas, Yan and Van de Walle (Phys. Rev. B 90, 075202), on each method's anharmonic curves. All take HSE06's electron–phonon coupling with the bands within 26 meV of the edge, uncorrected for the cell's charge, and a point charge's Sommerfeld factor at HSE06's harmonic mean mass. That analysis is by our own code. There is no spin–orbit coupling, dispersion term, vibrational entropy or narrowing of the gap by vibrations.", "lab_check": {"result": "This kind missed most of the marks that were set before it was compared with measurements. Only its levels passed. The figures are HSE06's, mostly for Si, Ge and GaN, and no gate oxide or silicon nitride was checked.", "levels": "Passed in HSE06 and DD-r²SCAN, and missed in the other two. 55 of 57 were found, and missed by 0.13 eV on average (10% of the gap), and by up to 0.67. DD-r²SCAN's missed by 0.13, HISS's by 0.18 and r²SCAN's by 0.28. Differences within a host missed by 0.14 eV, which is 90% of their mean size, though those over 0.2 eV had the right sign in 93% of pairs. The only three in oxides (Ga₂O₃ and ZnO) were all about 0.4 eV too shallow (34 to 71% of their depth). HSE06's gaps of GaN and AlN are 8% too narrow, and the other hybrids' 5 to 16% too wide. Oxides' gaps may be further off.", "relaxation_energies": "Missed. 20 were too large by 0.17 eV on average (53% of the measured mean), as an offset and not a factor, and the other hybrids' were larger still. In GaN about 0.07 eV of that comes from how the measured ones are defined. Changes within a host were good to 28%, and those over 0.1 eV had the right sign in 96% of pairs. Ten phonon energies were 37% too low, largely as they leave out the ions beyond the cell.", "light": "Missed. All 16 energies were too low, by 0.45 eV on average (17%; DD-r²SCAN's missed by 12% and HISS's by 11%) and by up to 1.3 in ZnO, though changes over 0.2 eV within a host all had the right sign. Ten widths in GaN were within 11% on average, but their order was unreliable.", "cross_sections": "Missed badly. 30 of 44 got a value. The 16 that release under three times their relaxation energy were off by a median factor of 10, and by up to 10⁵. The other 14 were off by a median factor of about 6,000, and by up to 10¹⁰ or more, nearly all too low, as were all 7 at attractive centres.", "barriers": "Missed. The cross-sections' own had a value for only 11, which missed by 0.02 eV on average, or as much as their size. Of the 16 classical barriers on the curves, 8 were under 0.1 eV, and the rest were 0.12 to 2.3 eV. So a high barrier or a small cross-section here doesn't show that the real capture is slow."}, "known_error": "A random sample, of 69 levels of 25 defects, was repeated in HSE06 in a cell about twice as large, at one k-point. In gaps over 2 eV the levels moved by 0.3% of the gap on average, the relaxation energies by 1.5% of their mean and the barriers by 5% of theirs. In narrower gaps those were 1.3%, 7% and 27%, the last mostly in a few cases. Cross-sections typically moved under twofold, but at worst by over 10⁵ (in Ge). By the later, fuller set of those repeats, about one in nine distances between the minima, and one in seven Huang–Rhys factors, moved by 10% or more. Searching 26 crossings in all coordinates changed their barriers by about 20% of their mean, and lowered 5 by over 0.1 eV. In a small cell, VASP's HSE06 repeated 172 sums of the two relaxation energies to 0.3% of their mean in the wider gaps, and to 0.5% in the narrower. In one more it ended in another electronic state, and was 55% higher. A barrier that rests on an extended curve is rough. Searching 61 defects again, with three times the random moves, found a lower state at 7 of their 183 stable charges (4%).", "definitions": "Q is the mass-weighted distance along the straight line from the higher charge's minimum (x = 0) to the lower's (x = 1). A charge's relaxation energy is its energy at the other's structure above its own minimum. Its phonon energy is from the cell's curvature along Q about that minimum, and its Huang–Rhys factor counts the phonons in its relaxation. A barrier on the curves is the least classical energy at which the two states meet, with the carrier at its band's edge. Tunnelling or a crossing off the line can make a real activation energy far lower, and a repulsive centre's field adds to it. Marcus's is (released − λ)²/4λ, for the mean relaxation energy λ, where the two are within twofold. A capture is inverted if it releases more than the final charge's relaxation energy. Light's energies are vertical ones, between the level and that band's edge. They're given where they lie in the gap and both charges keep the carrier on the defect, and don't show that it glows. A width is at half height, for a Gaussian. It takes one vibration along the line for all those in the cell, and so is narrower than they would give wherever soft and stiff ones both take part. A cross-section is for direct capture by many phonons alone, into one final structure, and is the coefficient over √(3kT/m), with the density-of-states mass. It leaves out capture through excited or hydrogen-like states, other vibrations, Auger capture and light, so a real one can be far larger. The carrier is taken to be in its band, though many oxides trap holes by themselves. A host's atom between the sites, with an empty site beside it, has sometimes just swung aside by about 1 Å, with its bonds whole. A small v is a vacancy.", "band_gap_eV": {"HSE06": 5.3, "DD-r²SCAN": 5.59, "HISS": 6.02, "r²SCAN": 4.36}, "level_above_valence_band_eV": {"HSE06": 4.59, "DD-r²SCAN": 4.81, "HISS": 5.1, "r²SCAN": 4.04}, "distance_between_the_minima_u½Å": {"HSE06": 0.58, "DD-r²SCAN": 0.58, "HISS": 0.61, "r²SCAN": 0.53}, "longest_move_of_an_atom_Å": {"HSE06": 0.13, "DD-r²SCAN": 0.13, "HISS": 0.14, "r²SCAN": 0.12}, "states": [{"charge": 0, "net_spin_μB": 1, "structure_in_HSE06": "One N lies on a 4-fold site of C, with 3 C at 1.47 Å.", "relaxation_energy_eV": {"HSE06": 0.31, "DD-r²SCAN": 0.32, "HISS": 0.35, "r²SCAN": 0.27}, "phonon_energy_meV": {"HSE06": 90, "DD-r²SCAN": 91, "HISS": 91, "r²SCAN": 90}, "Huang_Rhys_factor": {"HSE06": 3.5, "DD-r²SCAN": 3.5, "HISS": 3.8, "r²SCAN": 3.0}}, {"charge": -1, "net_spin_μB": 0, "structure_in_HSE06": "One N lies 0.37 Å from a 4-fold site of C, with 3 C at 1.44 Å.", "relaxation_energy_eV": {"HSE06": 0.33, "DD-r²SCAN": 0.33, "HISS": 0.38, "r²SCAN": 0.26}, "phonon_energy_meV": {"HSE06": 90, "DD-r²SCAN": 90, "HISS": 91, "r²SCAN": 89}, "Huang_Rhys_factor": {"HSE06": 3.7, "DD-r²SCAN": 3.6, "HISS": 4.1, "r²SCAN": 3.0}}], "electron_capture": {"reaction": "N_C(0) + e⁻ → N_C(-1)", "centre": "neutral", "energy_released_eV": {"HSE06": 0.7, "DD-r²SCAN": 0.78, "HISS": 0.92, "r²SCAN": 0.31}, "barrier_rests_on_an_extended_curve_in": "DD-r²SCAN and HISS", "barrier_on_the_curves_eV": {"r²SCAN": 0.0}, "Marcus's_barrier_eV": {"HSE06": 0.11, "DD-r²SCAN": 0.16, "HISS": 0.21, "r²SCAN": 0.0}, "emitted_light_eV": {"HSE06": 0.37, "DD-r²SCAN": 0.45, "HISS": 0.54, "r²SCAN": 0.05}, "absorbed_light_that_frees_the_carrier_eV": {"HSE06": 1.01, "DD-r²SCAN": 1.1, "HISS": 1.26, "r²SCAN": 0.58}, "direct_multiphonon_cross_section_at_300_K_cm²": {"HSE06": 4e-16, "DD-r²SCAN": 2.1e-16, "HISS": 1.5e-16, "r²SCAN": 1.3e-15}, "its_range_among_the_hybrids_in_decades": 0.4, "in_HSE06": {"coupling_eV_per_u½Å": 0.05, "coupling_taken_at": "N_C(-1)", "Sommerfeld_factor_at_300_K": 1.0, "coefficient_at_300_K_cm³_per_s": 6.7e-09, "cross_section_cm²": {"150 K": 5.3e-16, "450 K": 3.7e-16}, "its_activation_energy_near_300_K_eV": -0.01}}, "hole_capture": {"reaction": "N_C(-1) + h⁺ → N_C(0)", "centre": "attractive", "energy_released_eV": {"HSE06": 4.59, "DD-r²SCAN": 4.81, "HISS": 5.1, "r²SCAN": 4.04}, "barrier_on_the_curves_eV": {"HSE06": "over 2.5", "DD-r²SCAN": "over 2.5", "HISS": "over 2.5", "r²SCAN": "over 2.5"}, "Marcus's_barrier_eV": {"HSE06": "over 2.5", "DD-r²SCAN": "over 2.5", "HISS": "over 2.5", "r²SCAN": "over 2.5"}, "emitted_light_eV": {"HSE06": 4.28, "DD-r²SCAN": 4.49, "HISS": 4.76, "r²SCAN": 3.78}, "its_width_at_0_K_eV": {"HSE06": 0.38, "DD-r²SCAN": 0.38, "HISS": 0.4, "r²SCAN": 0.35}, "absorbed_light_that_frees_the_carrier_eV": {"HSE06": 4.92, "DD-r²SCAN": 5.14, "HISS": 5.48, "r²SCAN": 4.31}, "doubts_on_the_cross_section": "In HSE06 the capture releases over three times its relaxation energy, where one vibration gives far too little, and other routes usually take over. An attractive centre often captures much faster through its hydrogen-like states.", "direct_multiphonon_cross_section_at_300_K_cm²": {"HSE06": "under 1e-24", "DD-r²SCAN": "under 1e-24", "HISS": "under 1e-24", "r²SCAN": "under 1e-24"}, "in_HSE06": {"coupling_eV_per_u½Å": 0.16, "coupling_taken_at": "N_C(0)", "Sommerfeld_factor_at_300_K": 16.0}}, "agreement_between_methods": {"the_level_lies": {"in the gap's upper half": "HSE06, DD-r²SCAN, HISS and r²SCAN"}, "the_lower_barrier_on_the_curves_is": {"the electron's": "HSE06, DD-r²SCAN, HISS and r²SCAN"}, "the_electron's_capture_is": {"inverted": "HSE06, DD-r²SCAN, HISS and r²SCAN"}, "the_hole's_capture_is": {"inverted": "HSE06, DD-r²SCAN, HISS and r²SCAN"}, "range_of_λ_among_the_hybrids_as_percent_of_its_mean": 12}, "atoms_in_HSE06": {"orbital_that_takes_the_carrier": "By Löwdin's projections at x = 0.5 and one k-point, which can make like atoms differ, it has 54% on C4 (mostly p) and 13% on N1 (mostly p), and 7% on the half of the atoms that is furthest from the defect.", "bonds_and_near_distances_that_change_most_Å_from_0_to_-1": ["N1–C4 2.04 → 2.21", "C2–N1 1.468 → 1.436", "C1–N1 1.468 → 1.436", "C3–N1 1.468 → 1.436", "C7–C4 1.479 → 1.455", "C5–C4 1.479 → 1.456", "C6–C4 1.479 → 1.456"], "columns": "atom | place at x = 0, in Å from the defect's middle | move to x = 1, in Å | moments at x = 0 and 1, in μB", "nearest_atoms": ["N1 | 0.00 0.00 0.00 | -0.08 -0.08 -0.08 | 0.18 0.00", "C1 | -0.77 0.98 -0.77 | -0.01 -0.02 -0.01 | 0.01 0.00", "C2 | 0.98 -0.77 -0.77 | -0.02 -0.01 -0.01 | 0.01 0.00", "C3 | -0.77 -0.77 0.98 | -0.01 -0.01 -0.02 | 0.01 0.00", "C4 | 1.18 1.18 1.18 | 0.02 0.02 0.02 | 0.46 0.00", "C5 | 1.94 1.94 0.16 | 0.00 0.00 0.02 | 0.03 0.00", "C6 | 1.94 0.16 1.94 | 0.00 0.02 0.00 | 0.03 0.00", "C7 | 0.16 1.94 1.94 | 0.02 0.00 0.00 | 0.03 0.00"]}, "curves_in_HSE06": {"columns": "x | Q in u½Å | the cell's energy in eV above its own minimum, of N_C(0) | of N_C(-1). Brackets mark a point that the curve leaves out, as one charge's electrons are changing their state there or before it, and a dash one that wasn't obtained.", "points": ["-3.45 | -2.01 | (2.270) | –", "-2.08 | -1.21 | 1.296 | (2.328)", "-1.34 | -0.78 | 0.593 | (1.616)", "-0.66 | -0.38 | 0.145 | 0.881", "0.00 | 0.00 | 0.000 | 0.328", "0.25 | 0.15 | 0.020 | 0.185", "0.50 | 0.29 | 0.080 | 0.082", "0.75 | 0.44 | 0.178 | 0.020", "1.00 | 0.58 | 0.312 | 0.000", "1.65 | 0.96 | 0.824 | 0.137", "2.37 | 1.38 | 1.634 | 0.590", "3.14 | 1.83 | 2.739 | 1.390", "3.95 | 2.30 | 4.195 | 2.594"]}, "host_crystal": {"primitive_cell_Å": ["0.0000 1.7799 -1.7799", "-1.7799 -1.7799 0.0000", "0.0000 1.7799 1.7799"], "supercell_matrix": [[-3, 0, 3], [-3, 0, -3], [-3, -6, -3]], "nearest_image_Å": 10.7, "means_over_directions_in_r²SCAN": {"optical_permittivity": 5.78, "static_permittivity": 5.78}, "masses_of_one_band_and_valley_in_HSE06": {"electron": {"density_of_states": 0.48, "harmonic_mean": 0.37}, "hole": {"density_of_states": 0.61, "harmonic_mean": 0.33}}}, "run_times": ["HSE06 relaxation and search for lower electronic states in our DFT code, 3 runs (216 atoms): 27 to 34 s each on one H100.", "HSE06 in our DFT code: both charges' relaxations, the points of both curves, and the searches for lower electronic states (216 atoms): 215 s on one H100.", "HSE06 relaxation of the perfect supercell, and band edges in the primitive cell, in our DFT code (216 atoms): 11 s on one H200.", "HSE06 electron–phonon couplings with the band edges in our DFT code (216 atoms): 137 s on one H100.", "DD-r²SCAN in our DFT code: both charges' relaxations, the points of both curves, and the searches for lower electronic states (216 atoms): 297 s on one H100.", "DD-r²SCAN relaxation of the perfect supercell, and band edges in the primitive cell, in our DFT code (216 atoms): 16 s on one H200.", "HISS in our DFT code: both charges' relaxations, the points of both curves, and the searches for lower electronic states (216 atoms): 248 s on one H100.", "HISS relaxation of the perfect supercell, and band edges in the primitive cell, in our DFT code (216 atoms): 32 s on one H200.", "r²SCAN in our DFT code: both charges' relaxations, the points of both curves, and the searches for lower electronic states (216 atoms): 1,316 s on 32 vCPUs (AMD EPYC 9755).", "r²SCAN relaxation of the perfect supercell, and band edges in the primitive cell, in our DFT code (216 atoms): 22 s on 32 vCPUs (AMD EPYC)."]}